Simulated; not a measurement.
{"formula": "CsLaTe2", "space_group": "P6_3/mmc", "property": "effective masses", "method": {"name": "r²SCAN+rVV10 without spin–orbit coupling or phonons, as the bare bands' conductivity masses, averaged over each edge's carriers at 300 K", "program": "The DFT code and BoltzTraP2 26.3.1", "known_error": "In our tests against HSE06 with spin–orbit coupling, r²SCAN's mean masses were 8% off for the electrons of 12 semiconductors and 13% off for the holes of nine, which were mostly too light."}, "notes": ["A carrier's mass is the harmonic mean over directions.", "The distance to the next band is the least at one k-point, among the states within 0.1 eV of the edge.", "Spin–orbit coupling on its heavy atoms can change the masses markedly.", "Spin–orbit coupling splits a degenerate valence top, and can make the holes' density-of-states mass lighter.", "The remaining notes are on the crystal's structure and ground state.", "The gap in r²SCAN+rVV10 is typically 20 to 30% too narrow, by our tests.", "With spin–orbit coupling a gap in r²SCAN+rVV10 is usually too narrow, so it needn't be nearer the real one than the gap without."], "structure": {"cell": {"a": 4.722, "c": 17.712}, "sites": [["Cs", "2c", "1/3", "2/3", 0.25], ["La", "2a", 0, 0, 0], ["Te", "4f", "1/3", "2/3", 0.5995]], "relaxed_in": "r²SCAN+rVV10", "starting_structure": "a calculated one from the Alexandria database"}, "values": {"electron_mass_mₑ": 0.59, "electron_masses_by_direction_mₑ": {"in the ab plane": 0.58, "along c": 0.61}, "electron_density_of_states_mass_mₑ": 1.4, "effective_density_of_conduction_states_at_300_K_per_cm3": 4e+19, "conduction_bottom_at": "M", "distance_to_the_next_conduction_band_eV": 0.19, "hole_mass_mₑ": 1.1, "hole_masses_by_direction_mₑ": {"in the ab plane": 0.75, "along c": 16}, "hole_density_of_states_mass_mₑ": 3.6, "effective_density_of_valence_states_at_300_K_per_cm3": 1.7e+20, "valence_top_at": "Γ", "distance_to_the_next_valence_band_eV": 0.0}, "ground_state": {"method": "r²SCAN+rVV10", "program": "dft", "energy_above_hull_meV_per_atom": 0, "magnetic_order": "none"}, "notes_on_the_results": {"notes": ["Four bands meet at the valence top, to within 5 meV."]}, "run_times": {"this_property": ["r²SCAN+rVV10 single point with band energies, 2 runs (8 atoms, 50 k-points): 10 s (bands at 24 k-points) and 16 s (bands at 1 k-point) on 4 vCPUs (Intel Xeon).", "r²SCAN+rVV10 single point with band energies, 5 runs (8 atoms, 50 k-points): from 7 s (bands at 117 k-points) to 30 s (bands at 320 k-points) on 16 vCPUs (Intel Xeon), summing to 81 s.", "BoltzTraP2, band interpolation and Boltzmann transport (8 atoms, 8 bands, 339 irreducible k-points): 18 s on 4 vCPUs (AMD EPYC).", "Together these used 25 vCPU-minutes."]}}